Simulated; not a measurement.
{"formula": "CsCaI2Cl", "space_group": "P4/mmm", "property": "band gap", "method": {"name": "HSE06, without phonons or spin–orbit coupling, but for the values that name the coupling", "program": "dft"}, "notes": ["The change that spin–orbit coupling makes to the gap is from HSE06 made self-consistent with it."], "values": {"band_gap_eV": 4.99, "gap_type": "indirect", "valence_top_at": "A", "conduction_bottom_at": "Γ", "least_direct_gap_eV": 5.28, "least_direct_gap_at": "Γ", "band_gap_with_spin_orbit_eV": 4.81, "least_direct_gap_with_spin_orbit_eV": 4.93}, "structure": {"cell": {"a": 6.184, "c": 5.299}, "sites": [["Cs", "1a", 0, 0, 0], ["Ca", "1d", 0.5, 0.5, 0.5], ["I", "2e", 0, 0.5, 0.5], ["Cl", "1c", 0.5, 0.5, 0]], "relaxed_in": "r²SCAN+rVV10", "starting_structure": "a calculated one, made by putting other elements into a structure from the Materials Project or the Crystallography Open Database and relaxing it with the learned potential PET-OMat"}, "ground_state": {"method": "r²SCAN+rVV10", "program": "dft", "energy_above_hull_meV_per_atom": 28, "band_gap_eV": 4.32, "band_gap_with_spin_orbit_eV": 4.15, "magnetic_order": "none"}, "notes_on_the_results": {"notes": ["The remaining notes are on the crystal's structure and ground state.", "The crystal's relaxation began in space group I4/mcm with 10 atoms in the primitive cell, and ended within 0.03 Å of the higher symmetry of space group P4/mmm."], "on_the_method": {"known_error": "In our tests on ten ionic halides to which it gave 4 to 6 eV, HSE06 was 1.1 to 2.6 eV narrower than the measured band gap."}}, "run_times": {"this_property": ["HSE06 single point with band energies (5 atoms, 36 k-points, bands at 3 k-points): 8 s on 16 vCPUs (AMD EPYC).", "HSE06 single point (5 atoms, 16 k-points): 3 s on 16 vCPUs (AMD EPYC).", "HSE06+SOC single point (5 atoms, 16 k-points): 18 s on 16 vCPUs (AMD EPYC).", "Together these used 7.7 vCPU-minutes."]}}